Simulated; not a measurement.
{"series": "Capture at the levels of Sr_Hf–H_i in monoclinic HfO₂", "what_changes": "the charge", "about": "These values are gathered from the members' own records, and the series may have further members that aren't given here. A pair of members is compared in the methods that have both. The methods disagree on it if two put it in opposite orders, each by more than any stated margin, and it's otherwise too close to tell if one is within that margin. Signs are counted likewise. A percentage is null where the mean size is within the margin. Agreement between methods doesn't show that they're right.", "quantities": [{"quantity": "the level above the valence band, in eV", "methods_and_checks": ["DFT, in supercells of 120 to 224 sites, with the screened hybrid HSE06, r²SCAN with 1/ε∞ of exact exchange (DD-r²SCAN), the middle-range hybrid HISS and plain r²SCAN. Each has its own band edges and its own curves, along the line between the two charges' minima. A small v is a vacancy. HSE06's levels passed their lab check, missing 55 measured ones, mostly in Si, Ge and GaN, by 0.13 eV on average (10% of the gap), while HISS's and r²SCAN's failed it. HSE06's differences within a host missed by 0.14 eV, nearly their own mean size, its only three in oxides were about 0.4 eV too shallow, and no gate oxide or silicon nitride was checked."], "members": [{"member": "(+1/0)", "note": "0 is never the stable charge. Its own record has further notes.", "HSE06": 0.99, "DD-r²SCAN": 1.28, "HISS": 1.56, "r²SCAN": 0.01}, {"member": "(0/-1)", "note": "0 is never the stable charge.", "HSE06": 0.94, "HISS": 1.4, "r²SCAN": 0.28}]}, {"quantity": "the mean of the two charges' relaxation energies, in eV", "methods_and_checks": ["DFT, in supercells of 120 to 224 sites, with the screened hybrid HSE06, r²SCAN with 1/ε∞ of exact exchange (DD-r²SCAN), the middle-range hybrid HISS and plain r²SCAN. Each has its own band edges and its own curves, along the line between the two charges' minima. A small v is a vacancy. These missed their lab check: 20 in HSE06, mostly in GaN, were too large by 0.17 eV on average (53% of their mean), as an offset and not a factor, though changes within a host were good to 28%."], "members": [{"member": "(+1/0)", "note": "0 is never the stable charge. Its own record has further notes. In HSE06, DD-r²SCAN and r²SCAN the relaxation energy of Sr_Hf–H_i(+1) is from a calculated point that the curves leave out, where the carrier has partly spread.", "HSE06": 3.18, "DD-r²SCAN": 3.32, "HISS": 3.77}, {"member": "(0/-1)", "note": "0 is never the stable charge. HSE06's, DD-r²SCAN's and r²SCAN's rest on an extended curve.", "HSE06": 1.45, "DD-r²SCAN": 1.53, "HISS": 1.59}]}, {"quantity": "the classical barrier to capturing an electron, in eV, where the level is in the gap and the curves give one under 2.5", "methods_and_checks": ["DFT, in supercells of 120 to 224 sites, with the screened hybrid HSE06, r²SCAN with 1/ε∞ of exact exchange (DD-r²SCAN), the middle-range hybrid HISS and plain r²SCAN. Each has its own band edges and its own curves, along the line between the two charges' minima. A small v is a vacancy. These missed their lab check: half of 16 in HSE06 were 0.12 to 2.3 eV where the measured activation energy is under 0.09, so a high one doesn't show that the real capture is slow."], "members": [{"member": "(+1/0)", "note": "0 is never the stable charge. Its own record has further notes. HSE06's, DD-r²SCAN's, HISS's and r²SCAN's rest on an extended curve.", "HSE06": 0.02, "DD-r²SCAN": 0.06, "HISS": 0.01, "r²SCAN": 0.03}, {"member": "(0/-1)", "note": "0 is never the stable charge."}]}, {"quantity": "the classical barrier to capturing a hole, in eV, where the level is in the gap and the curves give one under 2.5", "methods_and_checks": ["DFT, in supercells of 120 to 224 sites, with the screened hybrid HSE06, r²SCAN with 1/ε∞ of exact exchange (DD-r²SCAN), the middle-range hybrid HISS and plain r²SCAN. Each has its own band edges and its own curves, along the line between the two charges' minima. A small v is a vacancy. These missed their lab check: half of 16 in HSE06 were 0.12 to 2.3 eV where the measured activation energy is under 0.09, so a high one doesn't show that the real capture is slow."], "members": [{"member": "(+1/0)", "note": "0 is never the stable charge. Its own record has further notes."}, {"member": "(0/-1)", "note": "0 is never the stable charge. HSE06's, DD-r²SCAN's and r²SCAN's rest on an extended curve.", "HSE06": 0.02, "DD-r²SCAN": 0.0, "HISS": 0.0}]}]}